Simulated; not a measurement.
{"formula": "HfAl", "space_group": "Cmcm", "property": "surface energy and work function", "of": {"face": "(0 2 1)", "termination": "Al, with Hf at 1.06 Å beneath it as cut"}, "method": {"name": "r²SCAN on a slab", "program": "dft", "known_error": "In our r²SCAN tests, work functions were 0.2 eV too low on average and up to 0.7 (37 faces of 16 crystals), and five elements' mean surface energies within 21% of measurement; compounds' are untested."}, "notes": ["The surface stress is rough: in our test on one face of a metal, it went from 0.8 to 1.9 N/m with the mesh and the thickness.", "The cut breaks 26.8 Hf–Al (2.86 to 2.89 Å), 8.9 Hf–Hf (3.28 Å) and 4.5 Al–Al (2.62 Å) bonds per nm², for the two new faces together.", "The slab is bare and stoichiometric. A learned potential (PET-OMat) chose its cut and starting positions, from which r²SCAN relaxed it. A reconstruction may have been missed, and no other thickness was tried.", "The values leave out spin–orbit coupling."], "caution": "The crystal's structure or ground state is in some doubt; see the notes after the results.", "structure": {"cell": {"a": 3.25, "b": 10.818, "c": 4.272}, "sites": [["Hf", "4c", 0, 0.1627, 0.25], ["Al", "4c", 0, 0.4298, 0.25]], "relaxed_in": "r²SCAN", "starting_structure": "a calculated one from the Materials Project", "slab": {"atoms": 20, "thickness_A": 16.8, "surface_cell": {"a": 3.25, "b": 7.08, "gamma": 103.3}}}, "values": {"surface_energy_J_per_m2": 1.98, "work_function_eV": 4.48, "tensile_surface_stress_averaged_over_directions_N_per_m": 2.4, "outer_atoms_move_out_from_slab_middle_A": {"Al": 0.01}}, "ground_state": {"method": "r²SCAN", "program": "dft", "energy_above_hull_meV_per_atom": 20, "magnetic_order": "none"}, "notes_on_the_results": {"notes": ["The remaining notes are on the crystal's structure and ground state.", "Learned potentials relaxed some other structures of this formula and put them higher, and DFT didn't calculate them, so one may still be lower."]}, "run_times": {"this_property": ["The learned potential PET-OMat, first guess at the structure, which DFT may not use (4 atoms): 12 s on 4 vCPUs (Intel Xeon).", "The learned potential PET-OMat, screening and relaxations of candidate slabs, 3 runs (at most 112 atoms): from 29 s (1 face) to 89 s (13 faces) on 16 vCPUs (AMD EPYC), summing to 2.5 min.", "r²SCAN relaxation in a fixed cell, 3 runs (cell with vacuum, 4 steps): from 29 s (12 atoms, 108 k-points) to 2.4 min (16 atoms, 84 k-points) on 4 vCPUs, summing to 4.0 min.", "r²SCAN single point, 6 runs: from 27 s (4 atoms, 2,720 k-points) to 2.4 min (20 atoms, 136 k-points, cell with vacuum) on 4 vCPUs, summing to 6.2 min.", "Together these used 82 vCPU-minutes.", "These runs were for 3 cuts of its faces together."]}}